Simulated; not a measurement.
{"formula": "Fr2CrAs2", "space_group": "Ibam", "property": "electric field gradients and quadrupole couplings", "method": {"name": "r²SCAN+rVV10", "program": "dft", "known_error": "In our tests on 74 crystals, none a known magnet or with a U, 83 quadrupole couplings lay typically 10% from the measured ones, but small ones can be far off, and in four salts with nearly degenerate d orbitals Fe's Mössbauer splittings were mostly 1.6 to 3 times too large."}, "notes": ["The gradients are for atoms at rest. Vzz is the tensor's principal value of largest size. A coupling is the size of eQVzz/h, for the isotope's tabulated quadrupole moment Q (Stone, IAEA, INDC(NDS)-0833, 2021).", "We haven't compared a gradient at Fr with measurement, so the known error doesn't cover it.", "The gradients are those of the magnetic state, whose order, uneven filling of the orbitals or slight distortion can give a site a gradient or an asymmetry that the structure's symmetry forbids. Where it makes a site's atoms differ, the largest is given. An NQR line leaves out the hyperfine field of that order, which would split it.", "The values leave out spin–orbit coupling.", "The remaining notes are on the crystal's structure and ground state.", "Nearly all the compounds of Fr from which the hull is built are copies of like elements' compounds, so a missing competing phase is likelier than usual.", "r²SCAN puts the magnetic metals Cr, Fe and Co too low in energy beside many of their compounds, so one that has been made can seem unstable, most of all where that element is among its competing phases.", "r²SCAN+rVV10 can give a metal moments that are too large, or that the real one lacks, and can choose the wrong order."], "caution": "Some of these results are doubtful; see the notes after them.", "values": {"sites": {"Fr": {"Vzz_1e21_V_per_m2": -13.4, "asymmetry": 0.09}, "Cr": {"Vzz_1e21_V_per_m2": -3.63, "asymmetry": 0.09, "isotope": "53Cr", "quadrupole_coupling_size_MHz": 13.2, "highest_NQR_line_MHz": 6.59}, "As": {"Vzz_1e21_V_per_m2": 9.53, "asymmetry": 0.39, "Vzz_axis": "at 90° to its shortest bond (to Cr)", "isotope": "75As", "quadrupole_coupling_size_MHz": 71.6, "highest_NQR_line_MHz": 36.7}}}, "structure": {"cell": {"a": 7.741, "b": 14.537, "c": 6.531}, "sites": [["Fr", "8j", 0.1538, 0.345, 0], ["Cr", "4a", 0, 0, 0.25], ["As", "8j", 0.1624, 0.0867, 0]], "relaxed_in": "r²SCAN+rVV10", "starting_structure": "a guess, made by putting other elements into another crystal's structure, with its cell estimated from like compounds, by learned potentials and a fit to DFT's volumes"}, "ground_state": {"method": "r²SCAN+rVV10", "program": "dft", "energy_above_hull_meV_per_atom": 23, "magnetic_order": "ferromagnetic"}, "notes_on_the_results": {"notes": ["By Löwdin's projections, As's p orbital along the axis of Vzz holds 1.35 electrons, and the two across it 1.40 each on average. These counts move charge from anions to cations, so they compare only between sites with like neighbours, and to about 0.03 electron. In our tests an imbalance of under 0.2 electron followed the gradient poorly.", "At Fr and Cr, a coarser mesh of k-points may change the gradient by up to a quarter, or by 0.04 × 10²¹ V/m² where it is small."]}, "run_times": {"this_property": ["r²SCAN+rVV10 single point with electric field gradients, 2 runs (10 atoms, spin-polarised): 2.9 min (600 k-points) and 5.6 min (1,176 k-points) on 16 vCPUs (Intel Xeon).", "r²SCAN+rVV10 single point (10 atoms, 256 k-points, spin-polarised): 2.0 min on 16 vCPUs (Intel Xeon).", "Together these used 2.8 vCPU-hours."]}}